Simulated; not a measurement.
{"formula": "ScMg5In6", "space_group": "Immm", "property": "relaxed structure and formation energy", "method": {"name": "r²SCAN", "program": "dft", "known_error": "On alloys and other crystals with few anions or none in our tests, it missed measured formation enthalpies by 0.05 eV per atom and volumes by 1.5% on average. Its competing phases and elements may have used any of our builds. Put on one zero, their energies agreed within 0.13 meV per atom in nine of ten, but about one magnetic run in fifty ended in another state."}, "notes": ["A learned potential took the relaxation's first steps, and DFT finished it. No distortion of lower symmetry was looked for, except any that an order of spins or orbitals brings, so the crystal may be unstable against one.", "The hull is built from a list of measured and predicted phases of these elements, in the same method. Most of those were relaxed by a learned potential and then loosely by DFT, which in a few left the potential's cell as it was.", "In our tests the cohesive energies of 22 transition metals missed by 0.4 eV per atom on average, and a compound carries its elements' errors in proportion.", "The states at the Fermi level are averaged over about 0.1 eV.", "A label such as Mg1 counts that element's sites, in the structure's order.", "The formation energy is relative to hcp Sc (ferromagnetic in r²SCAN, unlike the real metal; the moments lower that metal by about 40 meV per Sc atom), hcp Mg and tetragonal In.", "Our list of phases has no other structure of this formula, so none was compared."], "structure": {"cell": {"a": 4.527, "b": 8.692, "c": 13.672}, "sites": [["Sc", "2a", 0, 0, 0], ["Mg", "2d", 0.5, 0, 0.5], ["Mg", "4i", 0, 0, 0.3346], ["Mg", "4j", 0.5, 0, 0.1702], ["In", "4h", 0, 0.2541, 0.5], ["In", "8l", 0, 0.2471, 0.1671]], "relaxed_in": "r²SCAN", "before_relaxation": {"source": "a calculated one from the Alexandria database", "space_group": "Immm", "cell": {"a": 4.575, "b": 8.737, "c": 13.804}, "sites": [["Sc", "2a", 0, 0, 0], ["Mg", "2d", 0.5, 0, 0.5], ["Mg", "4i", 0, 0, 0.3352], ["Mg", "4j", 0.5, 0, 0.17], ["In", "4h", 0, 0.2552, 0.5], ["In", "8l", 0, 0.2466, 0.1668]]}}, "values": {"formation_energy_eV_per_atom": -0.216, "energy_above_hull_meV_per_atom": 21, "cohesive_energy_eV_per_atom": 2.46, "band_gap_eV": 0.0, "states_at_fermi_level_per_eV_per_atom": 0.4, "unenhanced_sommerfeld_coefficient_mJ_per_K2_per_mol_of_atoms": 0.95, "density_g_per_cm3": 5.28, "volume_Å3_per_atom": 22.42, "magnetic_order": "none", "dimensions_of_bonding": 3, "is_polar": false, "nearest_neighbours_Å": {"Sc–In": 3.11, "Mg–In": 3.12}, "neighbours": {"Sc": "8 In (4 at 3.11 and 4 at 3.14 Å) and 4 Mg at 3.25 Å [cuboctahedron]", "Mg1": "8 In (4 at 3.16 and 4 at 3.17 Å) and 4 Mg at 3.20 Å [cuboctahedron]", "Mg2": "8 In (2 at 3.14 and 6 at 3.16 Å) and 4 Mg (2 at 3.19 and 2 at 3.20 Å) [cuboctahedron]", "Mg3": "8 In (4 at 3.12, 2 at 3.13 and 2 at 3.16 Å), 2 Mg at 3.19 Å and 2 Sc at 3.25 Å [cuboctahedron]", "In1": "2 Sc at 3.11 Å, 6 Mg at 3.16 Å and 4 In at 3.22 Å [cuboctahedron]", "In2": "7 Mg at 3.12 to 3.17 Å, 1 Sc at 3.14 Å and 4 In (2 at 3.20 and 2 at 3.22 Å) [cuboctahedron]"}, "lowest_mixture_of_other_formulas": [{"formula": "MgIn", "space_group": "P4/mmm", "share_of_atoms": 0.667, "formation_energy_eV_per_atom": -0.136, "structure_is_from": "the Materials Project"}, {"formula": "ScMgIn2", "space_group": "P4/mmm", "share_of_atoms": 0.333, "formation_energy_eV_per_atom": -0.439, "structure_is_from": "Alexandria"}], "energy_above_that_mixture_meV_per_atom": 21}, "notes_on_the_results": {"notes": ["The relaxed crystal is itself among the listed phases, one from Alexandria.", "No lower state came from starting with parallel or opposed spins."]}, "run_times": {"relaxation_and_ground_state": ["The learned potential PET-MAD, first guess at the structure, which DFT may not use (12 atoms): 15 s on 4 vCPUs (AMD EPYC).", "r²SCAN single point, 8 runs (12 atoms): from 10 s (144 k-points, light settings) to 32 s (135 k-points, spin-polarised, light settings) on 4 vCPUs, summing to 2.5 min.", "r²SCAN single point, 3 runs (24 atoms, spin-polarised, light settings): from 16 s (72 k-points) to 26 s (80 k-points) on 16 vCPUs, summing to 63 s.", "r²SCAN relaxation, 2 runs (12 atoms): 10 s (135 k-points, 5 steps) and 14 s (324 k-points, 4 steps) on 16 vCPUs.", "r²SCAN single point with band energies (12 atoms, 189 k-points, bands at 135 k-points): 13 s on 16 vCPUs (AMD EPYC).", "Together these used 38 vCPU-minutes."]}}